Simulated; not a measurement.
{"material": "amorphous Ti₇₂Al₂₂Zr₆ oxide", "family": "amorphous high-κ oxides", "design": {"base": "Ti", "second": "Zr", "second_percent": 6, "third": "Al", "third_percent": 22, "fourth": null, "fourth_percent": 0, "nitrogen": 0}, "nominal_atomic_percent": {"Al": 7.61, "O": 65.4, "Ti": 24.91, "Zr": 2.08}, "method": "The learned potential PET-MAD-S 1.6 cooled 6 melts of about 101 atoms (starting temperature 2700 to 3200 K) at 60 to 70 K/ps, with its pressure corrected to DFT's, to 45% of their starting temperature, and then to 300 K in a few ps. r²SCAN+rVV10 then relaxed each glass's atoms and volume at 0 K. Springs kept the hot anions from pairing. So fast a quench leaves more disorder than a real glass has, and the composition may really crystallise or unmix. VASP then calculated the cells in r²SCAN+rVV10 at one k-point, without spin. A cell counts as relaxed if no force is over 0.15 eV/Å. A learned potential proposes how the ions follow a strain or a field, and directions in which it slides are pinned. That can leave one cell's modulus a fifth too high. The moduli are Voigt's averages, an upper bound. Neighbours are counted within 1.32 times the cation's usual distance to its three nearest anions, and their means are over the cations. The mean bond length averages each kind of bond's median. The formation energy is from the elements' crystals and molecules, whose runs had their own cutoff and k-meshes, with no correction. The electrons' responses are plain r²SCAN's. The spectrum is of independent electrons on a finer mesh, with the empty bands raised by HSE06's shift. Tauc's line is fitted where α is 30,000 to 200,000 per cm, and no gap is given where it ends well below the cells' lowest transitions. The index is at 633 nm, from ε∞ in a finite field, with that spectrum's dispersion.", "check_against_measurements": {"summary": "Against measurements on dense films and bulk glasses of oxides and oxynitrides, this method's mean error, and its root-mean-square error in a change, were: density 1% low and 5% (45 cases); Young's modulus 18% low and 21% (29 cases); index 1% high and 3% (34 cases); dielectric constant κ 3% low and 37% (76 cases); Tauc gap 13% low and 23% (31 cases, and 1 with no value). Over amorphous materials of all sorts, they were 1% high and 2% for 50 bond lengths, and 1% high and 13% for 53 coordination numbers. No formation energy or thermal conductivity was compared.", "properties": {"density": {"bar": "met", "least_change_taken_as_resolved": "12%"}, "Young's modulus": {"bar": "missed, with an error in a change of 21% (23% among films), against a bar of 11% and 64% for predicting no change", "least_change_taken_as_resolved": "26%"}, "refractive index": {"bar": "missed, with an error in a change of 4.1% among films, against a bar of 3.5% and 19% for predicting no change", "least_change_taken_as_resolved": "7%"}, "dielectric constant κ": {"bar": "missed, with an error in a change of 37% (45% among films), against a bar of 15% and 90% for predicting no change", "least_change_taken_as_resolved": "57%"}, "Tauc gap": {"bar": "missed, with an error in a change of 23%, against a bar of 9% and 39% for predicting no change", "least_change_taken_as_resolved": "26%"}, "mean bond length": {"bar": "missed, with an error in a change of 2.7% among films, against a bar of 2% and 22% for predicting no change", "least_change_taken_as_resolved": "4%"}, "mean coordination number": {"bar": "missed, with an error in a change of 13% (15% among films), against a bar of 10% and 69% for predicting no change", "least_change_taken_as_resolved": "17%"}}}, "density_g_per_cm3": {"mean": 3.922, "standard_error": 0.023, "cells": 6}, "youngs_modulus_gpa": {"mean": 134.568, "standard_error": 4.274, "cells": 6}, "refractive_index": {"mean": 2.266, "standard_error": 0.013, "cells": 4}, "static_dielectric_constant": {"mean": 25.114, "standard_error": 1.294, "cells": 4}, "tauc_gap_ev": {"mean": 4.011, "standard_error": 0.08, "cells": 4}, "mean_coordination": {"mean": 5.562, "standard_error": 0.069, "cells": 6}, "mean_bond_length_angstrom": {"mean": 1.936, "standard_error": 0.008, "cells": 6}, "formation_energy_ev_per_atom": {"mean": -3.295, "standard_error": 0.006, "cells": 6}, "reuss_lower_bound_on_youngs_modulus_gpa": 121.641, "neighbours": {"Al": {"O": {"number": 4.935, "median_distance_angstrom": 1.829}}, "O": {"Al": {"number": 0.572, "median_distance_angstrom": 1.829}, "Ti": {"number": 2.144, "median_distance_angstrom": 1.942}, "Zr": {"number": 0.227, "median_distance_angstrom": 2.141}}, "Ti": {"O": {"number": 5.636, "median_distance_angstrom": 1.942}}, "Zr": {"O": {"number": 6.923, "median_distance_angstrom": 2.141}}}, "spectrum": {"note": "Near and below the gap it includes the defect states that so fast a quench leaves.", "photon_energy_ev": [3.0, 3.5, 4.0, 4.5, 5.0, 5.5, 6.0, 6.5, 7.0], "epsilon_2": [0.0, 0.0, 0.017, 0.86, 2.966, 5.05, 5.924, 5.72, 5.453]}, "notes_on_the_results": {"remarks": ["HSE06's highest filled and lowest empty levels at Γ, which may be a defect's, lie 4.11, 4.06, 4.07, 4.19 eV apart in the cells. It puts the six levels on each side of the gap 1.21 eV further apart, on average, than r²SCAN does.", "Tauc's line is fitted to the cells' mean r²SCAN spectrum of independent electrons, raised by that much, where α is 30,000 to 200,000 cm⁻¹. α first reaches 10,000 cm⁻¹ at 4.20 eV and 100,000 cm⁻¹ at 4.65 eV.", "The cells' own indices are 2.261, 2.303, 2.240, 2.258, and those cells' mean density is 3.896 g/cm³."]}, "run_times": ["melt and quench on the learned potential PET-MAD-S 1.6 (with VASP's single points, to correct its pressure), 6 runs (99 to 104 atoms): 9,390 to 10,604 s each on 4 vCPUs (AMD EPYC).", "r²SCAN+rVV10 relaxation in VASP, 6 runs (99 to 104 atoms): 295 to 2,698 s each on 16 vCPUs (AMD EPYC, Intel Xeon).", "r²SCAN response to a field in VASP, 4 runs (101 to 104 atoms): 1,809 to 2,484 s each on 16 vCPUs (AMD EPYC).", "r²SCAN+rVV10 force constants in VASP, 4 runs (101 to 104 atoms): 826 to 5,542 s each on 16 vCPUs (AMD EPYC).", "r²SCAN+rVV10 elastic constants in VASP, 6 runs (99 to 104 atoms): 1,132 to 4,768 s each on 16 vCPUs (AMD EPYC, Intel Xeon).", "HSE06 levels in VASP, 4 runs (101 to 104 atoms): 165 to 607 s each on 16 vCPUs (AMD EPYC, Intel Xeon).", "r²SCAN optical spectrum in VASP, 4 runs (101 to 104 atoms): 522 to 1,283 s each on 16 vCPUs (AMD EPYC, Intel Xeon)."]}